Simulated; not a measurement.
{"formula": "AgSbS", "space_group": "Pnma", "property": "Seebeck coefficient against doping and temperature", "of": {"carriers": "holes"}, "method": {"name": "Boltzmann equation at a constant relaxation time, on r²SCAN's bands with spin–orbit coupling and without rVV10", "program": "The DFT code and BoltzTraP2 26.3.1", "known_error": "In our tests on 18 doped crystals with gaps under 1 eV in r²SCAN, it missed 76 measured coefficients by 24 μV/K in the median, and nine in ten by under 100. Our checks add no k-points between the lines that a note describes, so a value can occasionally be off by several times what they show, above all where many bands cross near an edge, as in a supercell."}, "notes": ["Each mass is that of one parabolic band with as many holes and the same conductivity or Seebeck coefficient. Those are of the holes alone, and count the undoped crystal's own among them.", "The values without an axis are for grains of all orientations side by side.", "While one sign of carrier conducts, the coefficient depends on how the relaxation time changes with energy, and not on its length. The second set of values has scattering in proportion to the density of states, which in doped crystals missed measurements by more, nearly always falling short, and sometimes had the wrong sign.", "Doping only moves the Fermi level in the static crystal's bands, which is crude at 10²¹ per cm³. Phonon drag and polarons are left out, and whether the crystal can be so doped or so heated isn't calculated.", "The remaining notes are on the crystal's structure and ground state.", "r²SCAN+rVV10 puts Cu's and Ag's filled d levels too high, so such a compound's gap is typically 0.6 to 1.1 eV too narrow, and can close."], "caution": "Some of these results are doubtful; see the notes after them.", "values": {"net_doping_per_cm3": [1e+18, 1e+19, 1e+20, 1e+21], "seebeck_coefficient_microvolt_per_K": {"300 K": [364, 193, 76, 44], "600 K": [-22, 196, 164, 82], "900 K": [-59, 4, 202, 113]}, "seebeck_coefficient_with_scattering_by_density_of_states_microvolt_per_K": {"300 K": [302, 127, 8, 24], "600 K": [132, 175, 56, 39], "900 K": [17, 51, 94, 52]}, "seebeck_coefficient_by_axis_microvolt_per_K": {"a": {"300 K": [397, 225, 126, 35], "600 K": [189, 320, 221, 69], "900 K": [135, 191, 257, 95]}, "b": {"300 K": [353, 181, 54, 40], "600 K": [-73, 152, 128, 78], "900 K": [-133, -78, 152, 113]}, "c": {"300 K": [382, 213, 81, 58], "600 K": [-7, 216, 178, 101], "900 K": [-4, 59, 232, 133]}}, "conductivity_over_relaxation_time_1e18_per_ohm_m_s": {"300 K": [0.08, 0.72, 4.9, 32], "600 K": [0.48, 0.7, 4.4, 31], "900 K": [2.0, 1.9, 4.2, 31]}, "conductivity_over_relaxation_time_by_axis_1e18_per_ohm_m_s": {"a": {"300 K": [0.029, 0.27, 2.9, 37], "600 K": [0.19, 0.37, 3.3, 34], "900 K": [0.96, 1.1, 3.5, 31]}, "b": {"300 K": [0.16, 1.4, 8.0, 31], "600 K": [0.92, 1.2, 6.5, 31], "900 K": [3.5, 3.4, 5.7, 32]}, "c": {"300 K": [0.046, 0.44, 3.7, 29], "600 K": [0.33, 0.49, 3.3, 29], "900 K": [1.4, 1.4, 3.3, 30]}}, "undoped_seebeck_coefficient_microvolt_per_K": {"300 K": -8, "600 K": -63, "900 K": -66}, "undoped_seebeck_coefficient_with_scattering_by_density_of_states_microvolt_per_K": {"300 K": 358, "600 K": 113, "900 K": 13}, "undoped_seebeck_coefficient_by_axis_microvolt_per_K": {"a": {"300 K": 190, "600 K": 151, "900 K": 128}, "b": {"300 K": -13, "600 K": -111, "900 K": -138}, "c": {"300 K": -78, "600 K": -49, "900 K": -12}}, "undoped_conductivity_over_relaxation_time_1e18_per_ohm_m_s": {"300 K": 0.015, "600 K": 0.48, "900 K": 2.0}, "undoped_conductivity_over_relaxation_time_by_axis_1e18_per_ohm_m_s": {"a": {"300 K": 0.0044, "600 K": 0.19, "900 K": 0.95}, "b": {"300 K": 0.032, "600 K": 0.93, "900 K": 3.6}, "c": {"300 K": 0.01, "600 K": 0.33, "900 K": 1.4}}, "undoped_carriers_of_each_sign_per_cm3": {"300 K": 1.1e+17, "600 K": 4.2e+18, "900 K": 2e+19}, "fermi_level_below_the_valence_band_top_eV": {"300 K": [-0.05, 0.02, 0.14, 0.36], "600 K": [-0.09, -0.04, 0.11, 0.35], "900 K": [-0.09, -0.07, 0.06, 0.33]}, "conductivity_mass_in_electron_masses": {"300 K": [0.36, 0.39, 0.58, 0.87], "600 K": [0.51, 0.53, 0.65, 0.9], "900 K": [0.66, 0.67, 0.73, 0.92]}, "seebeck_mass_in_electron_masses": {"300 K": [0.4, 0.42, 0.56, 1.5], "600 K": [0.56, 0.58, 0.76, 1.4], "900 K": [0.83, 0.83, 0.95, 1.4]}, "highest_power_factor_over_relaxation_time_1e10_W_per_m_K2_s": {"300 K": 7.3, "600 K": 22, "900 K": 39}, "doping_at_that_power_factor_per_cm3": {"300 K": 7e+20, "600 K": 7e+20, "900 K": 1e+21}, "seebeck_coefficient_at_that_power_factor_microvolt_per_K": {"300 K": 58, "600 K": 95, "900 K": 115}, "with_a_coefficient_of_at_least_100_microvolt_per_K": {"highest_power_factor_over_relaxation_time_1e10_W_per_m_K2_s": {"300 K": 2.9, "600 K": 22}, "doping_at_that_power_factor_per_cm3": {"300 K": 2e+19, "600 K": 7e+20}, "seebeck_coefficient_at_that_power_factor_microvolt_per_K": {"300 K": 140, "600 K": 100}}, "gap_of_these_bands_eV": 0.27}, "structure": {"cell": {"a": 12.358, "b": 4.201, "c": 6.147}, "sites": [["Ag", "4c", 0.1783, 0.25, 0.0322], ["Sb", "4c", 0.0155, 0.25, 0.3434], ["S", "4c", 0.3328, 0.25, 0.3035]], "relaxed_in": "r²SCAN+rVV10", "starting_structure": "a calculated one from the Alexandria database"}, "ground_state": {"method": "r²SCAN+rVV10", "program": "dft", "energy_above_hull_meV_per_atom": 72, "magnetic_order": "none"}, "notes_on_the_results": {"notes": ["The undoped crystal's own electrons and holes change the coefficient by 10 μV/K or more up to 10¹⁸ per cm³ at 300 K, up to 10¹⁹ at 600 K and up to 10²⁰ at 900 K, and the second set's often at heavier doping and lower temperature too. Those values, of which some even have their sign reversed, hang on the gap, and on giving electrons and holes the same relaxation time. r²SCAN usually makes a gap too narrow.", "The bands have a gap of 0.27 eV, against a gap of 0.30 eV without spin–orbit coupling.", "The sums count the calculated bands' states within 1.2 eV of the band edges, with BoltzTraP2's limit on the Fermi function's argument (fd._FD_XMAX) set to 60. For the second set, our script finds the mean squared velocity at each energy in bins of 0.005 meV, on up to eight randomly shifted k-meshes.", "BoltzTraP2 interpolated the bands from 606 k-points that symmetry leaves distinct, and misses further points near the edges by about 1 meV. The crystal's lattice planes lie up to 12.4 Å apart, so each k-point near a band edge was put on a line of 12 across the zone, at right angles to those planes. As a check, the sums were repeated with lines of half as many, and with a Fourier series that is smoother from one line to the next, and on a coarser mesh of the interpolated bands, each time with other random shifts. That changes the given tables of Seebeck coefficients and conductivities by 3% or less, with a coefficient's size taken as at least 86 μV/K and at most 500.", "The undoped values hang on the gap, and the coefficient above all on the assumption that electrons and holes have the same relaxation time. At 300, 600 and 900 K the two sets disagree even in its sign, so the bands alone don't settle it.", "The highest power factor is sought among the dopings of 10¹⁷ to 10²¹ per cm³ that give the coefficient the carriers' own sign, and leave the Fermi level within 0.5 eV of the gap. At 300 and 600 K its coefficient is under 100 μV/K in size, so the carriers' own conduction of heat would leave a poor thermoelectric."]}, "run_times": {"this_property": ["r²SCAN single point, 2 runs (12 atoms): 9 s (30 k-points) and 10 s (150 k-points) on 4 vCPUs.", "r²SCAN single point with band energies, 4 runs (12 atoms, 72 k-points): from 10 s (bands at 17 k-points) to 36 s (bands at 101 k-points) on 4 vCPUs, summing to 70 s.", "r²SCAN+SOC single point with band energies, 4 runs (12 atoms, 64 k-points): from 21 s (bands at 36 k-points) to 46 s (bands at 123 k-points) on 16 vCPUs (AMD EPYC), summing to 2.2 min.", "r²SCAN+SOC single point with band energies, 2 runs (12 atoms, 64 k-points): 59 s (bands at 178 k-points) and 81 s (bands at 179 k-points) on 16 vCPUs (Intel Xeon).", "BoltzTraP2, band interpolation and Boltzmann transport, 4 runs (12 atoms, 9 bands): from 19 s to 37 s (both of those: 606 irreducible k-points) on 4 vCPUs (AMD EPYC), summing to 1.9 min.", "Together these used 86 vCPU-minutes."]}}